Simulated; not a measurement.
{"formula": "Li2GeF6", "space_group": "P4_2/mnm", "property": "point defect", "of": {"defect": "Ge on Li's site"}, "method": {"name": "HSE06 supercell at one k-point, with the atoms held where r²SCAN left them after a search in PBEsol, and corrected for its size", "program": "VASP 6.6.1, with our DFT code for the band gap and the permittivities, and pydefect 0.10.1 for the correction"}, "notes": ["Charges from +3 to −1 were calculated, in a supercell of 90 atoms whose images lie 9.9 Å apart. There, at one mean-value k-point, away from Γ, VASP relaxed 20 defect structures with PBEsol, and then, with r²SCAN, the best at each charge that the defect held. A relaxation stops, often at its first step in the second functional, once it is predicted to gain under 4 meV more in the first or 8 meV in the second, and that gain is counted. One that runs out of steps may have up to 50 meV left. The size correction (after Kumagai and Oba) uses a static permittivity of 5.6 to 6.3 by axis.", "Only the nearest neighbours are listed, so longer bonds may be left out.", "The remaining notes are on the crystal's structure and ground state.", "The gap of a halide in r²SCAN is typically 25 to 35% too narrow, by our tests."], "caution": "Some of these results are doubtful; see the notes after them.", "values": {"host_band_gap_eV": 8.81, "stable_charges": null, "transition_levels": [{"charges": "+3/+1", "above_valence_band_eV": 3.42, "below_conduction_band_eV": 5.39}, {"charges": "+1/-1", "above_valence_band_eV": null, "below_conduction_band_eV": null}]}, "structure": {"cell": {"a": 4.558, "c": 8.756}, "sites": [["Li", "4e", 0, 0, 0.3384], ["Ge", "2a", 0, 0, 0], ["F", "4f", 0.2805, 0.2805, 0], ["F", "8j", 0.3096, 0.3096, 0.3493]], "relaxed_in": "r²SCAN", "starting_structure": "a calculated one from the Materials Project"}, "ground_state": {"method": "r²SCAN", "program": "our DFT code", "energy_above_hull_meV_per_atom": 0, "magnetic_order": "none"}, "notes_on_the_results": {"notes": ["VASP then ran HSE06 on five of the defect's structures and on the perfect cell, with the atoms held. Those are the states that were stable in r²SCAN or might become so, and the hybrid hasn't tested any other charge. The valence-band top is the perfect cell's highest level, moved by r²SCAN's step from its k-point to the true top, and the gap of 8.8 eV is HSE06's by our DFT code.", "The study in r²SCAN has these doubts. At a charge of −1, but for the move of the conduction-band bottom to HSE06's, electrons are bound hardly more deeply than in the perfect crystal, if at all, and may lie on the host. So that charge isn't counted. Whether a charge more negative than +1 is stable isn't known, since that turns on an energy that this method can't give. The hybrid ran only on its structures, so a level beside a charge of −1 isn't settled here either.", "As the Fermi level rises through the gap, the defect's charge seems to go from +3 to +1, then −1. (+3/+1) lies 3.42 eV above the valence-band top and 5.39 eV below the conduction-band bottom. It takes more than one electron at once (negative U), and there the charge +2 lies 0.54 eV higher. (+1/−1) isn't settled, and came out 6.53 eV above the valence-band top and 2.28 eV below the conduction-band bottom. It takes more than one electron at once (negative U), and there the charge 0 lies 0.71 eV higher.", "Counting from the valence-band top, the study from r²SCAN's energies, in the same gap, has (+3/+1) at 3.44 eV; (+1/−1) at 6.50 eV. Not all of that study's levels are settled.", "At a charge of +3, it has 6 F at 1.79 to 1.84 Å, where Li had 6 F at 2.00 to 2.05 Å. At a charge of +1, it has 6 F at 2.14 to 2.21 Å, where Li had 6 F at 2.00 to 2.05 Å. At a charge of −1, it has 4 F at 1.91 to 2.24 Å, where Li had 6 F at 2.00 to 2.05 Å (of which 4 F are now 2.37 to 2.87 Å away), and lies 1.0 Å off the site, and one F atom has moved 1.0 Å towards the defect's site.", "HSE06 often makes so wide a gap too narrow, by a few tenths of an eV or, in the widest, by over 2 eV, so levels may lie further from one edge or both than is given, and one just inside the true gap may be missed."], "on_the_method": {"known_error": "This sort of defect wasn't checked systematically, but donors' levels deeper than 0.1 eV were 0.3 eV from measured ones on average, and anion vacancies' 0.5 eV."}}, "run_times": {"this_property": ["Our DFT code, r²SCAN single point (18 atoms, 75 k-points): 6 s on 4 vCPUs (AMD EPYC).", "Our DFT code, HSE06 single point with band energies (18 atoms, 32 k-points, bands at 1 k-point): 19 s on 16 vCPUs (Intel Xeon).", "Our DFT code, r²SCAN single point with band energies (18 atoms, 128 k-points, bands at 4 k-points): 16 s on 4 vCPUs (Intel Xeon).", "Our DFT code, r²SCAN DFPT Γ-point phonons, permittivity and Born charges with their ground state (18 atoms, 75 k-points, further k-points of its own for the field's response): 36 s on 16 vCPUs (AMD EPYC).", "pydefect, finite-size charge corrections, 25 runs: 2 to 4 s each on 4 vCPUs, summing to 59 s.", "Its runs, timed or not, include those on the perfect crystal, and the semilocal search for the defect's structures."]}}